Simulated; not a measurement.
{"material": "AlN with B on 4.17% of the cation sites, as a (0001) film at +1% biaxial strain", "wanted": "its permittivity, stiffness and piezoelectric constants", "series": ["AlN with 2 B on cation sites, in a cell of 48 formula units, as a film: the strain changes", "AlN with n B on cation sites, in a cell of 48 formula units, as a film at +1% strain: the number n changes"], "method": "Plane-wave PAW DFT in our DFT code, at 0 K, in a neutral periodic cell of 48 formula units, Al46B2N48, with a smooth cutoff centred at 570 eV (510 in HSE06). Structures were searched with the learned potential PET-MAD, and relaxed on the forces of r²SCAN+rVV10. The cations are in one fixed quasi-random arrangement. The film is a bulk cell with no surfaces, whose plane is held at this strain from the same composition's stress-free wurtzite phase (positive is tensile). Its height is free. Values in r²SCAN, PBEsol and LDA are each relaxed again in that functional, on its own lattice. Gaps are between the last filled and the first empty level on four k-points that include Γ, after a search for lower electronic states, and HSE06's are on the r²SCAN+rVV10 structures. Optical permittivities and Born charges are by perturbation theory, on k-points that our DFT code refines. The ions' harmonic response, the stiffness and the Berry phases are by finite differences on the k-point (¼, ¼, ¼).", "definitions": "Permittivities are relative and at fixed strain, stiffnesses are at fixed field, and piezoelectric constants are the proper ones. All are those of one domain, with no part from moving walls, hopping defects or a change of phase. Axis 3 is c, from a cation to the anion that it bonds along c, and the tensors are averaged about it. d33f = e33/C33 and e31f = e31 − e33·C13/C33 are a clamped film's, kt² = e33²/(e33² + ε₀·ε33·C33), and the sound speed is the longitudinal one at open circuit. Stiffnesses are the slopes of the stress in the strained state, and C13 is that of σ3. The effective polar frequency is that at which one vibration with all the Born charges' strength would give the ions' part of the permittivity. The shifts are means along axis 3, for a field or a strain along it, and linearity is tested only there. Coordinations are Hoppe's effective ones.", "known_errors": ["Mean errors of r²SCAN+rVV10 against measurements at room temperature, with marks that were set beforehand: undoped wurtzites' stiffness, 5% on 15 values (mark 10%); undoped wurtzites' piezoelectric constants, 17% on 6 values (mark 20%); undoped wurtzites' static permittivity, 8% on 5 values (mark 15%); AlScN's stiffness, 5% on 14 values (mark 10%) and 8% on 6 changes with doping (mark 50%); AlScN's piezoelectric constants e, 10% on 11 values (mark 20%) and 22% on 2 changes with doping (mark 50%); AlScN's piezoelectric constants d, 13% on 7 values (mark 30%); d33 in wurtzite alloys other than AlScN, 57% on 4 values (mark 30%), which misses; their gain in d33, 37% on 6 changes with doping (mark 50%); AlN alloys' coupling, 36% on 7 values (mark 30%) and 65% on 2 changes with doping (mark 50%), which misses; AlN alloys' sound speed, 6% on 5 values (mark 7%) and 20% on 3 changes with doping (mark 50%); AlN alloys' static permittivity, 19% on 8 values (mark 20%); wurtzites' optical permittivity, 12% on 11 values (mark 10%) and 37% on 5 changes with doping (mark 50%), which misses.", "For AlN and its alloys alone, the sizes were off by these amounts: static permittivity −35 to +15% (9 values); constants e −13 to +24% (14 values); constants d −22 to +28% (9 values); coupling −4 to +94% (7 values); stiffness −16 to +14% (19 values); optical permittivity −6 to −3% (3 values).", "Most alloys' measured values are films' or resonators', and laboratories differ by up to about half, so that error may not all be the method's. Strained films, GaN's piezoelectric constants and hosts other than AlN, GaN and ZnO weren't checked against measurements.", "Against denser k-meshes, in three alloys, the semilocal permittivities, stiffnesses and e33 moved by 0.2% at most, and the shears' e by under 2%.", "In 8 polar cells VASP, along our DFT code's patterns of shifts, differed on average by 12.6% in the ions' part of ε33, 1.2% in e33 and 0.3% in C33.", "In 12 nitride alloys, the standard deviation between two or three quasi-random arrangements was 0 to 8% in e33, 1 to 12% in d33f and 0 to 5% in ε33."], "phases": {"wurtzite": {"static_permittivity_33": {"r²SCAN+rVV10": 9.49, "r²SCAN": 9.51, "PBEsol": 10.16, "LDA": 9.88}, "static_permittivity_11": {"r²SCAN+rVV10": 8.21, "r²SCAN": 8.24, "PBEsol": 8.66, "LDA": 8.43}, "optical_permittivity_33": {"r²SCAN+rVV10": 4.42, "r²SCAN": 4.41, "PBEsol": 4.82, "LDA": 4.71}, "optical_permittivity_11": {"r²SCAN+rVV10": 4.26, "r²SCAN": 4.25, "PBEsol": 4.62, "LDA": 4.52}, "e33_C_per_m2": {"r²SCAN+rVV10": 1.67, "r²SCAN": 1.63, "PBEsol": 1.77, "LDA": 1.83}, "e31_C_per_m2": {"r²SCAN+rVV10": -0.51, "r²SCAN": -0.49, "PBEsol": -0.57, "LDA": -0.6}, "e15_C_per_m2": {"r²SCAN+rVV10": -0.19, "r²SCAN": -0.18, "PBEsol": -0.24, "LDA": -0.26}, "d33f_pm_per_V": {"r²SCAN+rVV10": 4.61, "r²SCAN": 4.48, "PBEsol": 5.3, "LDA": 5.26}, "e31f_C_per_m2": {"r²SCAN+rVV10": -1.01, "r²SCAN": -0.97, "PBEsol": -1.14, "LDA": -1.19}, "thickness_coupling_kt2_percent": {"r²SCAN+rVV10": 8.4, "r²SCAN": 8.0, "PBEsol": 9.4, "LDA": 9.9}, "C33_GPa": {"r²SCAN+rVV10": 363, "r²SCAN": 363, "PBEsol": 334, "LDA": 349}, "C11_GPa": {"r²SCAN+rVV10": 395, "r²SCAN": 393, "PBEsol": 367, "LDA": 385}, "C12_GPa": {"r²SCAN+rVV10": 127, "r²SCAN": 124, "PBEsol": 124, "LDA": 131}, "C13_GPa": {"r²SCAN+rVV10": 109, "r²SCAN": 106, "PBEsol": 108, "LDA": 114}, "C44_GPa": {"r²SCAN+rVV10": 128, "r²SCAN": 129, "PBEsol": 117, "LDA": 122}, "sound_speed_along_c_km_per_s": {"r²SCAN+rVV10": 11.05, "r²SCAN": 11.04, "PBEsol": 10.69, "LDA": 10.83}, "gap_eV": {"r²SCAN+rVV10": 4.71, "r²SCAN": 4.72, "PBEsol": 3.94, "LDA": 4.24, "HSE06": 5.46}, "lattice_constants_A": {"r²SCAN+rVV10": [3.113, 4.911], "r²SCAN": [3.117, 4.918], "PBEsol": [3.122, 4.919], "LDA": [3.098, 4.88]}, "what_explains_them_in_r²SCAN+rVV10": {"c_over_a": 1.578, "mean_u": 0.3841, "least_and_most_buckling_of_a_column_A": [0.54, 0.7], "volume_per_cation_site_A3": 20.61, "density_g_per_cm3": 3.248, "by_element": {"Al": {"coordination": 4.0, "bond_A": 1.895, "bader_charge_e": 2.5, "born_charge_11_33_e": [2.53, 2.71], "shift_against_N_pm_per_MV_per_cm": 0.21, "shift_against_N_pm_per_percent_of_strain": 1.02}, "B": {"coordination": 4.0, "bond_A": 1.673, "bader_charge_e": 2.18, "born_charge_11_33_e": [2.42, 2.31], "shift_against_N_pm_per_MV_per_cm": 0.19, "shift_against_N_pm_per_percent_of_strain": -0.03}, "N": {"coordination": 3.9, "bond_A": 1.879, "bader_charge_e": -2.49, "born_charge_11_33_e": [-2.53, -2.69]}}, "mean_stress_in_the_plane_GPa": 4.7, "effective_polar_frequency_11_33_per_cm": [654, 613], "ions'_part_of_the_permittivity_33": {"linear": 5.07, "between fields of ±1 MV/cm": 5.07}, "with_the_ions_clamped": {"e33_C_per_m2": -0.39, "C33_GPa": 464}, "ions'_part_of_e33_C_per_m2": {"linear": 2.06, "between strains of ±0.5%": 2.06}}}}, "changes": {"from": "AlN with B on 4.17% of the cation sites, as a (0001) film at 0% biaxial strain", "the wurtzite phase's static permittivity along c": {"r²SCAN+rVV10": 0.17, "r²SCAN": 0.16, "PBEsol": 0.22, "LDA": 0.21, "methods_agree_on_the_sign": "yes"}, "the wurtzite phase's e33, in C/m²": {"r²SCAN+rVV10": 0.2, "r²SCAN": 0.21, "PBEsol": 0.21, "LDA": 0.21, "methods_agree_on_the_sign": "yes"}, "the wurtzite phase's d33 with its plane clamped, in pm/V": {"r²SCAN+rVV10": 0.87, "r²SCAN": 0.85, "PBEsol": 1.0, "LDA": 0.99, "methods_agree_on_the_sign": "yes"}, "the wurtzite phase's thickness coupling kt², in %": {"r²SCAN+rVV10": 2.2, "r²SCAN": 2.1, "PBEsol": 2.3, "LDA": 2.4, "methods_agree_on_the_sign": "yes"}, "the wurtzite phase's C33, in GPa": {"r²SCAN+rVV10": -29, "r²SCAN": -29, "PBEsol": -28, "LDA": -30, "methods_agree_on_the_sign": "yes"}}, "r²SCAN+rVV10_structure_of_the_wurtzite_phase": {"cell_A": [[9.34, 0.0, 0.0], [0.0, 10.785, 0.0], [0.0, 0.0, 9.823]], "fractional_positions": {"Al": "0.0005 0.9984 0.0000; 0.1680 0.2481 0.0000; 0.9983 0.1661 0.2495; 0.1674 0.4147 0.2504; 0.0033 0.0009 0.4998; 0.1680 0.2439 0.5002; 0.9993 0.1665 0.7509; 0.1667 0.4157 0.7502; 0.0004 0.5003 0.0003; 0.1672 0.7518 0.9998; 0.9970 0.6663 0.2502; 0.1712 0.9184 0.2545; 0.0021 0.5004 0.5002; 0.1712 0.7534 0.5002; 0.9993 0.6676 0.7498; 0.1683 0.9177 0.7436; 0.3343 0.9989 0.9982; 0.4994 0.2498 0.9999; 0.3351 0.1611 0.2538; 0.5005 0.4208 0.2505; 0.4987 0.2453 0.5003; 0.3338 0.1646 0.7443; 0.5013 0.4172 0.7497; 0.3335 0.5000 0.9999; 0.5040 0.7494 0.0037; 0.3375 0.6654 0.2499; 0.5000 0.9155 0.2544; 0.3332 0.4988 0.5009; 0.4971 0.7527 0.4942; 0.3347 0.6670 0.7503; 0.4987 0.9161 0.7431; 0.6654 0.9992 0.9995; 0.8325 0.2514 0.0003; 0.6665 0.1676 0.2501; 0.8319 0.4228 0.2507; 0.6625 0.0016 0.5005; 0.8333 0.2514 0.5001; 0.6669 0.1668 0.7505; 0.8320 0.4185 0.7496; 0.6661 0.5050 0.0047; 0.8289 0.7477 0.0043; 0.8288 0.9130 0.2504; 0.6649 0.5022 0.4938; 0.8318 0.7495 0.4942; 0.6662 0.6670 0.7481; 0.8329 0.9153 0.7495", "B": "0.3339 0.0001 0.5050; 0.6657 0.6680 0.2559", "N": "0.9993 0.9963 0.1941; 0.1687 0.2467 0.1937; 0.9987 0.1666 0.4416; 0.1682 0.4127 0.4431; 0.9990 0.0000 0.6920; 0.1662 0.2489 0.6922; 0.9992 0.1663 0.9439; 0.1668 0.4157 0.9429; 0.0015 0.5000 0.1927; 0.1674 0.7515 0.1937; 0.0029 0.6690 0.4422; 0.1850 0.9261 0.4494; 0.0005 0.5004 0.6930; 0.1674 0.7497 0.6924; 0.9989 0.6681 0.9442; 0.1680 0.9177 0.9375; 0.3360 0.9970 0.1885; 0.4993 0.2517 0.1937; 0.3338 0.1470 0.4491; 0.4981 0.4136 0.4422; 0.3339 0.9996 0.6717; 0.5005 0.2502 0.6923; 0.3341 0.1648 0.9382; 0.5019 0.4175 0.9439; 0.3326 0.4998 0.1919; 0.5180 0.7428 0.2003; 0.3330 0.6651 0.4414; 0.4821 0.9261 0.4486; 0.3335 0.4998 0.6936; 0.5008 0.7490 0.6869; 0.3351 0.6678 0.9443; 0.4993 0.9152 0.9382; 0.6649 0.0001 0.1932; 0.8318 0.2538 0.1928; 0.6673 0.1672 0.4422; 0.8338 0.4188 0.4423; 0.6669 0.0002 0.6923; 0.8332 0.2511 0.6931; 0.6666 0.1664 0.9431; 0.8313 0.4188 0.9437; 0.6657 0.5196 0.2002; 0.8149 0.7404 0.1996; 0.6642 0.6693 0.4221; 0.8325 0.9175 0.4423; 0.6661 0.5018 0.6874; 0.8321 0.7491 0.6878; 0.6661 0.6672 0.9385; 0.8328 0.9146 0.9438"}}, "run_times": ["one phase's search with PET-MAD, and its r²SCAN+rVV10 relaxations in our DFT code (96 atoms): 122 s on 4 vCPUs (AMD EPYC).", "one phase's search with PET-MAD, and its r²SCAN+rVV10 relaxations in our DFT code (96 atoms): 98 s on 8 vCPUs (AMD EPYC).", "one phase's r²SCAN+rVV10 relaxations in our DFT code as a clamped film, with starts and steps from PET-MAD (96 atoms): 119 s on 4 vCPUs (AMD EPYC).", "r²SCAN+rVV10 relaxations and responses to fields and strains, for 1 phase, in our DFT code (96 atoms): 681 s on 8 vCPUs (AMD EPYC).", "the phases relaxed again in r²SCAN, in our DFT code, with steps from PET-MAD (96 atoms): 65 s on 4 vCPUs (AMD EPYC).", "r²SCAN relaxations and responses to fields and strains, for 1 phase, in our DFT code (96 atoms): 436 s on 8 vCPUs (AMD EPYC).", "the phases relaxed again in PBEsol, in our DFT code, with steps from PET-MAD (96 atoms): 55 s on 4 vCPUs (AMD EPYC).", "PBEsol relaxations and responses to fields and strains, for 1 phase, in our DFT code (96 atoms): 367 s on 8 vCPUs (AMD EPYC).", "the phases relaxed again in LDA, in our DFT code, with steps from PET-MAD (96 atoms): 50 s on 4 vCPUs (AMD EPYC).", "LDA relaxations and responses to fields and strains, for 1 phase, in our DFT code (96 atoms): 294 s on 8 vCPUs (AMD EPYC).", "HSE06 single points in our DFT code, with a search for lower electronic states (96 atoms): 11 s on one H200."]}